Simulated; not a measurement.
{"formula": "HfAuSi", "space_group": "Pnma", "property": "orbital make-up of the electronic states", "method": {"name": "r²SCAN, with Löwdin's projections of the states", "program": "our DFT code", "known_error": "In our tests on 61 crystals, our DFT code and VASP agreed within 0.05 eV on a centre and 1 point on a share nine times in ten, but another choice of orbitals often changes a share by 10 to 60% of itself, and typically moves a centre by 0.1 eV, or by 0.3 for an early metal's d and 0.7 for a metal's p."}, "notes": ["Our DFT code projects the states on free atoms' orbitals, made orthogonal by Löwdin's method, and our own script averages over energy, so counts and shares are approximate.", "A shell's centre is the mean energy of the middle 80% of its filled states, over all its element's atoms, and its marks are the means around their 10% and 90% points. Its count includes its share of the bonds, so a formally empty shell has one too.", "Energies are from the Fermi level, and states are counted down to −12 eV, or −17 for Hf 5d and Si 3p. A shell may have gaps between its marks, so its centre is a mean and needn't be a level. Weight in a distant band can pull a mark far out, and the centre too.", "Densities of states are of both spins, and are converged to about 5%, except beside narrow peaks and in dips. Those at the Fermi level are averaged over about 0.1 eV, so beside a steep edge they take in its tail.", "The rest of the states lies in shells that aren't named, such as most elements' outer s, or in no orbital, as between the atoms. Most metals' empty p shells aren't projected on, so their neighbours' counts and shares take in part of that weight.", "These states are calculated without spin–orbit coupling, which would split Au 5d and Hf 5d."], "values": {"filled_shells": {"Hf 5d": {"electrons_per_atom": 3.3, "centre_eV": -2.83, "lower_mark_eV": -7.9, "upper_mark_eV": -0.3}, "Au 5d": {"electrons_per_atom": 9.5, "centre_eV": -6.3, "lower_mark_eV": -7.7, "upper_mark_eV": -4.0}, "Si 3p": {"electrons_per_atom": 3.2, "centre_eV": -4.3, "lower_mark_eV": -7.7, "upper_mark_eV": -1.4}}, "states_at_the_fermi_level_per_eV_per_atom": 0.38, "mean_states_per_eV_per_atom_in_ranges_from_the_fermi_level": {"−1.5 to 0 eV": 0.41, "−0.3 to 0 eV": 0.47, "0 to 0.3 eV": 0.33, "0 to 1.5 eV": 0.34}, "shares_at_the_fermi_level_percent": {"Hf 5d": 69, "Si 3p": 10, "Au 5d": 10, "the rest": 12}, "states_at_the_fermi_level_per_eV_per_atom_of_its_element": {"Hf 5d": 0.79, "Au 5d": 0.11, "Si 3p": 0.11}}, "structure": {"cell": {"a": 6.646, "b": 4.003, "c": 7.659}, "sites": [["Hf", "4c", 0.0158, 0.25, 0.1814], ["Au", "4c", 0.1691, 0.25, 0.5778], ["Si", "4c", 0.2702, 0.25, 0.8895]], "relaxed_in": "r²SCAN", "starting_structure": "a calculated one from the Alexandria database"}, "ground_state": {"method": "r²SCAN", "program": "our DFT code", "energy_above_hull_meV_per_atom": 33, "magnetic_order": "none"}, "notes_on_the_results": {"notes": ["Within 1.5 eV of the Fermi level the density of states, per eV and atom and averaged over about 0.1 eV, is highest (0.62) at the upper end of that range. Within 1.5 eV of the Fermi level it is lowest (0.17) at +1.00 eV."]}, "run_times": {"this_property": ["Our DFT code, r²SCAN single point with density of states (12 atoms, 270 k-points, 1,440-point k-mesh for the density of states): 52 s on 16 vCPUs (Intel Xeon)."]}}